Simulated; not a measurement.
{"formula": "Rb2Cu2SeS", "space_group": "Amm2", "property": "relaxed structure and formation energy", "method": {"name": "r²SCAN+rVV10", "program": "dft"}, "notes": ["A learned potential took the relaxation's first steps, and DFT finished it. No distortion of lower symmetry was looked for, except any that an order of spins or orbitals brings, so the crystal may be unstable against one.", "The hull is built from a list of measured and predicted phases of these elements, in the same method. Most of those were relaxed by a learned potential and then loosely by DFT, which in a few left the potential's cell as it was.", "In our tests the cohesive energies of 22 transition metals missed by 0.4 eV per atom on average, and a compound carries its elements' errors in proportion.", "A label such as Rb1 counts that element's sites, in the structure's order.", "The formation energy is relative to bcc Rb, fcc Cu, trigonal Se and orthorhombic S₈.", "Our list of phases has no other structure of this formula, so none was compared.", "r²SCAN+rVV10 puts Cu's and Ag's filled d levels too high, so such a compound's gap is typically 0.6 to 1.1 eV too narrow, and can close."], "values": {"formation_energy_eV_per_atom": -0.823, "energy_above_hull_meV_per_atom": 2, "cohesive_energy_eV_per_atom": 3.44, "band_gap_eV": 1.73, "gap_is_direct": false, "least_direct_gap_eV": 1.75, "density_g_per_cm3": 3.71, "volume_Å3_per_atom": 30.51, "magnetic_order": "none", "dimensions_of_bonding": 3, "is_polar": true, "nearest_neighbours_Å": {"Cu–S": 2.14, "Cu–Se": 2.27, "Rb–S": 3.33, "Rb–Se": 3.4}, "neighbours": {"Rb1": "1 Se at 3.40 Å, 4 Cu at 3.47 Å and 4 S at 3.54 Å", "Rb2": "1 S at 3.33 Å and 4 Se at 3.55 Å [RbSSe₄ square pyramid]", "Cu": "1 S at 2.14 Å, 1 Se at 2.27 Å and 2 Cu at 2.47 and 2.50 Å", "Se": "2 Cu at 2.27 Å (67° apart) and 5 Rb (1 at 3.40 and 4 at 3.55 Å)", "S": "2 Cu at 2.14 Å (70° apart) and 5 Rb (1 at 3.33 and 4 at 3.54 Å)"}, "lowest_mixture_of_other_formulas": [{"formula": "RbCuS", "space_group": "Cmcm", "share_of_atoms": 0.5, "formation_energy_eV_per_atom": -0.855, "structure_is_from": "OQMD"}, {"formula": "RbCuSe", "space_group": "Cmcm", "share_of_atoms": 0.5, "formation_energy_eV_per_atom": -0.794, "structure_is_from": "Alexandria"}], "energy_above_that_mixture_meV_per_atom": 2}, "structure": {"cell": {"a": 4.972, "b": 5.009, "c": 14.7}, "sites": [["Rb", "2a", 0, 0, 0], ["Rb", "2b", 0.5, 0, 0.2944], ["Cu", "4c", 0.2512, 0, 0.6401], ["Se", "2a", 0, 0, 0.7688], ["S", "2b", 0.5, 0, 0.5209]], "relaxed_in": "r²SCAN+rVV10", "before_relaxation": {"source": "a calculated one from the Open Quantum Materials Database", "space_group": "Amm2", "cell": {"a": 5.054, "b": 5.063, "c": 14.809}, "sites": [["Rb", "2a", 0, 0, 0], ["Rb", "2b", 0.5, 0, 0.297], ["Cu", "4c", 0.2512, 0, 0.6416], ["Se", "2a", 0, 0, 0.7703], ["S", "2b", 0.5, 0, 0.523]]}}, "notes_on_the_results": {"notes": ["The relaxed crystal is itself among the listed phases, one from OQMD.", "No moments survive from a start with parallel spins.", "The band gap is indirect, from the zone-boundary point k = (0, 0, 1) to Γ. The least direct gap lies at Γ. Here k is in the reciprocal axes of the conventional cell."], "on_the_method": {"known_error": "On compounds with a large volume per atom in our tests, it missed measured formation enthalpies by 0.06 eV per atom and volumes by 1.7% on average. Its competing phases and elements may have used any of our builds. Put on one zero, their energies agreed within 0.13 meV per atom in nine of ten, but about one magnetic run in fifty ended in another state."}}, "run_times": {"relaxation_and_ground_state": ["The learned potential PET-MAD, first guess at the structure, which DFT may not use (6 atoms): 11 s on 4 vCPUs (Intel Xeon).", "r²SCAN+rVV10 single point, 2 runs (6 atoms): 14 s (75 k-points, spin-polarised) and 15 s (216 k-points) on 4 vCPUs (AMD EPYC).", "r²SCAN+rVV10 relaxation (6 atoms, 75 k-points, 5 steps): 12 s on 4 vCPUs (AMD EPYC).", "r²SCAN+rVV10 single point with band energies, 2 runs (6 atoms, 75 k-points): 8 s (bands at 15 k-points) and 20 s (bands at 83 k-points) on 4 vCPUs (AMD EPYC).", "Together these used 5.3 vCPU-minutes."]}}